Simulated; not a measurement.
{"formula": "WTe2", "space_group": "P-6m2", "property": "Seebeck coefficient against doping and temperature", "of": {"carriers": "electrons"}, "method": {"name": "Boltzmann equation at a constant relaxation time, on r²SCAN's bands with spin–orbit coupling and without rVV10", "program": "The DFT code and BoltzTraP2 26.3.1", "known_error": "In our tests on 18 doped crystals with gaps under 1 eV in r²SCAN, it missed 76 measured coefficients by 24 μV/K in the median, and nine in ten by under 100. Our checks add no k-points between the lines that a note describes, so a value can occasionally be off by several times what they show, above all where many bands cross near an edge, as in a supercell."}, "notes": ["Each mass is that of one parabolic band with as many electrons and the same conductivity or Seebeck coefficient. Those are of the electrons alone, and count the undoped crystal's own among them.", "The values without an axis are for grains of all orientations side by side.", "While one sign of carrier conducts, the coefficient depends on how the relaxation time changes with energy, and not on its length. The second set of values has scattering in proportion to the density of states, which in doped crystals missed measurements by more, nearly always falling short, and sometimes had the wrong sign.", "The highest power factor is sought among the dopings of 10¹⁷ to 10²¹ per cm³ that give the coefficient the carriers' own sign, and leave the Fermi level within 0.5 eV of the gap.", "Doping only moves the Fermi level in the static crystal's bands, which is crude at 10²¹ per cm³. Phonon drag and polarons are left out, and whether the crystal can be so doped or so heated isn't calculated.", "The remaining notes are on the crystal's structure and ground state.", "Without spin–orbit coupling, a narrow gap in r²SCAN+rVV10 of a compound of Sb, Te, Hg or Tl can be too wide as well as too narrow.", "With spin–orbit coupling a gap in r²SCAN+rVV10 is usually too narrow, so it needn't be nearer the real one than the gap without."], "caution": "Some of these results are doubtful; see the notes after them.", "values": {"net_doping_per_cm3": [1e+18, 1e+19, 1e+20, 1e+21], "seebeck_coefficient_microvolt_per_K": {"300 K": [-587, -391, -210, -66], "600 K": [-681, -488, -293, -114], "900 K": [-279, -510, -337, -148]}, "seebeck_coefficient_with_scattering_by_density_of_states_microvolt_per_K": {"300 K": [-482, -288, -130, -44], "600 K": [-596, -415, -228, -76], "900 K": [96, -403, -280, -104]}, "seebeck_coefficient_by_axis_microvolt_per_K": {"a": {"300 K": [-597, -401, -218, -67], "600 K": [-686, -493, -298, -115], "900 K": [-250, -509, -338, -148]}, "c": {"300 K": [-543, -348, -168, -56], "600 K": [-649, -452, -260, -108], "900 K": [-590, -514, -324, -154]}}, "conductivity_over_relaxation_time_1e18_per_ohm_m_s": {"300 K": [0.052, 0.52, 5.0, 44], "600 K": [0.046, 0.46, 4.5, 40], "900 K": [0.12, 0.42, 4.0, 36]}, "conductivity_over_relaxation_time_by_axis_1e18_per_ohm_m_s": {"a": {"300 K": [0.064, 0.64, 6.3, 59], "600 K": [0.06, 0.6, 5.9, 54], "900 K": [0.16, 0.56, 5.3, 48]}, "c": {"300 K": [0.029, 0.29, 2.4, 12], "600 K": [0.018, 0.18, 1.7, 12], "900 K": [0.031, 0.15, 1.4, 11]}}, "undoped_seebeck_coefficient_microvolt_per_K": {"600 K": -89, "900 K": -109}, "undoped_seebeck_coefficient_with_scattering_by_density_of_states_microvolt_per_K": {"600 K": 390, "900 K": 231}, "undoped_seebeck_coefficient_by_axis_microvolt_per_K": {"a": {"600 K": -35, "900 K": -75}, "c": {"600 K": -732, "900 K": -563}}, "undoped_conductivity_over_relaxation_time_1e18_per_ohm_m_s": {"600 K": 0.0048, "900 K": 0.11}, "undoped_conductivity_over_relaxation_time_by_axis_1e18_per_ohm_m_s": {"a": {"600 K": 0.0066, "900 K": 0.15}, "c": {"600 K": 0.0011, "900 K": 0.023}}, "undoped_carriers_of_each_sign_per_cm3": {"600 K": 5.4e+16, "900 K": 1.5e+18}, "fermi_level_above_the_conduction_band_bottom_eV": {"300 K": [-0.1, -0.04, 0.03, 0.16], "600 K": [-0.27, -0.15, -0.03, 0.14], "900 K": [-0.41, -0.29, -0.11, 0.11]}, "conductivity_mass_in_electron_masses": {"300 K": [0.54, 0.54, 0.56, 0.65], "600 K": [0.61, 0.61, 0.62, 0.7], "900 K": [0.7, 0.7, 0.71, 0.79]}, "seebeck_mass_in_electron_masses": {"300 K": [2.1, 2.1, 2.3, 2.2], "600 K": [2.2, 2.2, 2.2, 2.1], "900 K": [2.1, 2.1, 2.1, 2.0]}, "highest_power_factor_over_relaxation_time_1e10_W_per_m_K2_s": {"300 K": 26, "600 K": 58, "900 K": 81}, "doping_at_that_power_factor_per_cm3": {"300 K": 3e+20, "600 K": 5e+20, "900 K": 7e+20}, "seebeck_coefficient_at_that_power_factor_microvolt_per_K": {"300 K": -136, "600 K": -162, "900 K": -172}, "gap_of_these_bands_eV": 0.78}, "structure": {"cell": {"a": 3.538, "c": 22.061}, "sites": [["W", "1a", 0, 0, 0], ["W", "2h", "1/3", "2/3", 0.3222], ["Te", "2g", 0, 0, 0.2406], ["Te", "2g", 0, 0, 0.4038], ["Te", "2h", "1/3", "2/3", 0.0816]], "relaxed_in": "r²SCAN+rVV10", "starting_structure": "a calculated one from the Alexandria database"}, "ground_state": {"method": "r²SCAN+rVV10", "program": "dft", "energy_above_hull_meV_per_atom": 42, "magnetic_order": "none"}, "notes_on_the_results": {"notes": ["The undoped crystal's own electrons and holes change the coefficient by 10 μV/K or more up to 10¹⁹ per cm³ at 900 K, and the second set's often at heavier doping and lower temperature too. Those values hang on the gap, and on giving electrons and holes the same relaxation time. r²SCAN usually makes a gap too narrow. HSE06 gives these bands a gap of 0.97 eV.", "The bands have a gap of 0.78 eV, against a gap of 1.04 eV without spin–orbit coupling.", "The sums count the calculated bands' states within 1.2 eV of the band edges, with BoltzTraP2's limit on the Fermi function's argument (fd._FD_XMAX) set to 60. For the second set, our script finds the mean squared velocity at each energy in bins of 0.005 meV, on up to eight randomly shifted k-meshes.", "BoltzTraP2 interpolated the bands from 360 k-points that symmetry leaves distinct, and misses further points near the edges by about 1 meV. The crystal's lattice planes lie up to 22.1 Å apart, so each k-point near a band edge was put on a line of 16 across the zone, at right angles to those planes. As a check, the sums were repeated with lines of half as many, and with a Fourier series that is smoother from one line to the next, each time with other random shifts. That changes the given tables of Seebeck coefficients and conductivities by 5% or less, with a coefficient's size taken as at least 86 μV/K and at most 500.", "The undoped values hang on the gap, and the coefficient above all on the assumption that electrons and holes have the same relaxation time. At 600 and 900 K the two sets disagree even in its sign, so the bands alone don't settle it. At 600 K they hold only for a perfect crystal, since a real one's defects can outnumber so few carriers. At 300 K so few carriers cross the gap that they aren't given.", "The remaining notes are on the crystal's structure and ground state.", "The crystal lies 42 meV per atom above another structure of this formula, one from the Materials Project in space group Pmn2_1."]}, "run_times": {"this_property": ["r²SCAN single point, 2 runs (9 atoms): 8 s (49 k-points) and 22 s (242 k-points) on 4 vCPUs (AMD EPYC).", "r²SCAN single point with band energies, 3 runs (9 atoms, 49 k-points): from 12 s (bands at 14 k-points) to 23 s (bands at 39 k-points) on 4 vCPUs (AMD EPYC), summing to 49 s.", "r²SCAN+SOC single point with band energies, 3 runs (9 atoms, 49 k-points): from 9 s (bands at 18 k-points) to 19 s (bands at 81 k-points) on 16 vCPUs (AMD EPYC), summing to 38 s.", "r²SCAN+SOC single point with band energies, 2 runs (9 atoms, 49 k-points): 4.0 min (bands at 134 k-points) and 4.2 min (bands at 133 k-points) on 4 vCPUs (Intel Xeon).", "BoltzTraP2, band interpolation and Boltzmann transport, 3 runs (9 atoms, 26 bands): from 37 s (200 irreducible k-points) to 96 s (360 irreducible k-points) on 4 vCPUs (AMD EPYC), summing to 3.4 min.", "Together these used 62 vCPU-minutes."]}}